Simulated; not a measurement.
{"formula": "BaMnBiF", "space_group": "P4/nmm", "property": "magnetocrystalline anisotropy and orbital moments", "method": {"name": "r²SCAN with spin–orbit coupling, by second variation with a local stand-in for r²SCAN's exchange–correlation kernel in the spins' response", "program": "dft", "known_error": "On insulators with first-row d³ or high-spin d⁵ ions in our tests, it missed the measured anisotropy by up to 0.35 meV per magnetic atom."}, "notes": ["These values belong to the calculated collinear order, which may well not be the real one, and another order would have others.", "In the calculated order, spins are opposed in all of the Mn–Mn pairs at 3.20 Å and in none at 4.53 Å. The real crystal's pattern can be another.", "Orbital moments are means over a site's atoms, within atomic spheres, in second variation, and positive where parallel to the atom's spin.", "With so heavy an element, second variation can be a third off a self-consistent result.", "None of the insulators with first-row d³ or high-spin d⁵ ions that we set against measurement had a measured anisotropy over 0.3 meV per magnetic atom. Where the calculated one was larger, PBE and r²SCAN have differed by as much as a factor of two or three.", "The finest k-mesh has 2,025 points, with 116 empty bands and a smearing of 0.05 eV.", "The anisotropy is for 0 K, and includes the dipolar energy. We haven't tested the orbital moments against measurements.", "The remaining notes are on the crystal's structure and ground state.", "Without spin–orbit coupling, the gap in r²SCAN+rVV10 of a compound of Pb, Bi or Po can be far wider than the real one, as it is in PbTe and Bi₂Te₃.", "With spin–orbit coupling a gap in r²SCAN+rVV10 is usually too narrow, so it needn't be nearer the real one than the gap without.", "r²SCAN+rVV10 can choose the wrong magnetic order, or give one to a crystal that really has none."], "values": {"anisotropy_constant_MJ_per_m3": 2.46, "anisotropy_energy_meV_per_magnetic_atom": 1.5, "easy_axis": "c", "direction_is_clear_of_the_known_error": true, "orbital_moments_μB": {"spins along c": {"Mn": 0.074}, "spins along a": {"Mn": 0.06}}}, "structure": {"origin_choice": 2, "cell": {"a": 4.528, "c": 9.777}, "sites": [["Ba", "2c", 0.25, 0.25, 0.358], ["Mn", "2a", 0.75, 0.25, 0], ["Bi", "2c", 0.25, 0.25, 0.8259], ["F", "2b", 0.75, 0.25, 0.5]], "relaxed_in": "r²SCAN+rVV10", "starting_structure": "a calculated one from the Open Quantum Materials Database"}, "ground_state": {"method": "r²SCAN+rVV10", "program": "dft", "energy_above_hull_meV_per_atom": 0, "magnetic_order": "antiferromagnetic"}, "notes_on_the_results": {"notes": ["Spin–orbit coupling is added to the collinear state by second variation. In r²SCAN the spin moments within atomic spheres are Mn ±4.26 μB. Without spin–orbit coupling, and on a rough k-mesh, the gap is about 1.1 eV.", "The easy axis is c. Spins at right angles to it, along a, cost 1.54 meV per magnetic atom more, so K = 2.46 MJ/m³, to within about 0.09 from the k-points and their smearing.", "In meV per magnetic atom, the energy along a less that along c is made of +1.47 from spin–orbit coupling in second variation and +0.07 from the dipolar fields of every atom's moment, an anion's too (without a sample's shape). Half the change in each element's spin–orbit energy is Ba −0.01, Mn +0.20, Bi +0.98, F +0.00. That splits what two elements cause together equally between them, and would add up to the first part if second order were exact."]}, "run_times": {"this_property": ["r²SCAN single point with force-theorem magnetic anisotropy, 2 runs (8 atoms, 75 k-points, spin-polarised): 63 s and 4.0 min (600-point k-mesh for the non-self-consistent bands) on 4 vCPUs (AMD EPYC).", "r²SCAN single point with force-theorem magnetic anisotropy (8 atoms, 75 k-points, 2,025-point k-mesh for the non-self-consistent bands, spin-polarised): 84 s on 16 vCPUs (AMD EPYC).", "pymatgen, Ewald sums of magnetic dipoles: 1 s on 4 vCPUs (AMD EPYC).", "Together these used 43 vCPU-minutes."]}}